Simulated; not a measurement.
{"material": "amorphous SiO₂/largely crystalline HfO₂ with an oxide layer of Zr", "family": "dipole layers between amorphous silica and largely crystalline hafnia", "design": {"dopant": "Zr", "codopant": null, "share": 50}, "added_cations_1e14_per_cm2": {"Zr": 7.26}, "method": "Learned potentials made this structure. NEP89 quenched the two films, and PET-MAD relaxed them, and then, with every mass set to 25 u, melted the middle of the stack at 5000 K, held it at 3200 K for 4.5 ps, cooled it to 1400 K in 9 ps and then to 100 K, and relaxed it. r²SCAN at 500 eV (PAW, Γ point, dipole correction) then relaxed it for up to 12 steps, towards 0.12 eV/Å. Atoms tagged 0 stayed where the potentials put them, and those tagged 2 moved as one body. The undoped stacks' and crystalline oxides' values were calculated beforehand in the DFT code, with the same PAW files. A threshold shift is the vacuum step of a blank, which is the same stack with a layer of HfO₂, less this stack's.", "check_against_measurements": "This method missed its check: for six elements, differences between mean shifts were 0.32 V off, where 0.25 was allowed and predicting no change gives 0.44. That supports a large change's direction, and not its size. The other quantities are unchecked. No measured shift was compared for Zr.", "limits": "There is no silicon channel, gate metal or fixed charge, and the layer was put at the interface by hand. The potentials have no explicit long-range electrostatics. PET-MAD's energies favour large dipoles more than r²SCAN's do, so it probably exaggerates differences between layers. The slab's free faces can set its gap. The melt's height is fixed by an assumed volume for each oxide, which the added thickness mostly repeats.", "note": "This is one small glass. Its step scatters from glass to glass by 0.6 to 1.2 V, depending on the layer, so only the mean of many is a prediction. A state's shares are as the DFT code divides it among the atoms, and another division would give other shares.", "zero_of_the_shifts": "The blank only adds HfO₂ to HfO₂, which should shift nothing, yet its vacuum step lies 0.26 ± 0.05 V from that of the stack with no layer, for an unknown cause. So the zero of these shifts is unsure by about that much, and those from the blank were mostly more negative than the measured ones. This layer's mean shift is negative from the blank and positive from the stack with no layer, so the calculation doesn't show which way it moves a threshold.", "threshold_shift_of_all_cells_V": {"mean": -0.075, "standard_error": 0.065, "cells": 125, "mean_from_the_stack_with_no_layer": 0.199}, "r2SCAN": {"vacuum_step_hafnia_less_silica_eV": -0.529, "slab_gap_eV": 3.553, "highest_filled_state_shares": {"Si": 0.0, "O": 0.95, "Hf": 0.04, "Zr": 0.0}, "lowest_empty_state_shares": {"Si": 0.01, "O": 0.33, "Hf": 0.12, "Zr": 0.55}, "threshold_shift_V": -1.165, "largest_force_left_eV_per_angstrom": 0.091, "dopants": {"Zr": {"effective_coordination_number": 4.95, "oxygen_bond_angstrom": 2.077, "share_of_its_oxygens_on_Si": 0.34, "share_of_its_oxygens_on_Hf": 0.48}}, "Si_O_Si_bridges": 42, "oxygens_on_one_Si": 11, "O_O_bonds": 0}, "structure_from_the_learned_potentials": {"cell_angstrom": [10.5, 10.5, 29.0], "elements": "Si O O O O O Si O O O O O Si Si O Si O O O Si O O O Si O Si Si Si O O Si Si O Si Si Si O O O Si Si O Si O O Si O O O O O Si O Si O O O O Si O Si O Si O O O O O O O O O O O O O O O Hf Hf O O O O O Hf Hf Hf Hf O O O O O O O Hf O Hf Hf O Hf O Hf Hf O O O O O Hf O O O O O O Hf O O O Hf O O Hf Hf O Hf O O Hf O Hf Hf O Hf O O O O O O Hf Hf O Zr O Zr O O O O Zr O Zr O O O Zr O Zr O O O Zr Zr O O", "tags": "110111110011111110000100100001110110001000001000001010101010001011100111111222121221212111212211212222212221112112122112121111122212212211122211111111111111111111111111", "positions_angstrom": [[2.888, 1.533, 13.838], [6.388, 6.949, 13.839], [5.498, 1.942, 7.668], [9.706, 5.853, 11.364], [2.637, 1.976, 16.61], [3.422, 8.316, 9.642], [2.6, 6.962, 9.226], [6.393, 3.756, 13.733], [8.62, 5.064, 6.569], [3.021, 6.167, 7.875], [5.333, 1.739, 16.384], [9.606, 8.668, 12.486], [4.789, 8.709, 10.396], [8.336, 9.723, 12.373], [2.874, 1.244, 12.225], [8.936, 2.186, 11.363], [7.09, 8.702, 11.918], [2.45, 4.68, 5.666], [6.457, 4.384, 7.898], [3.416, 8.642, 6.13], [3.221, 0.674, 7.308], [8.269, 5.747, 9.129], [1.993, 8.897, 6.926], [6.089, 3.212, 6.846], [1.819, 5.059, 16.555], [8.752, 9.887, 7.191], [2.376, 6.126, 6.36], [6.188, 8.374, 7.681], [5.011, 3.895, 5.843], [3.75, 1.615, 9.762], [3.427, 6.183, 11.925], [8.421, 0.119, 15.354], [9.232, 0.253, 5.891], [8.358, 5.236, 10.677], [4.99, 3.528, 13.01], [0.744, 7.982, 7.452], [3.233, 3.182, 7.661], [9.786, 8.64, 7.363], [1.084, 7.507, 8.989], [7.53, 5.58, 7.685], [8.826, 3.444, 6.47], [0.48, 1.343, 7.509], [0.002, 1.269, 5.949], [3.533, 9.895, 5.099], [2.941, 5.913, 10.408], [3.462, 3.5, 6.062], [7.404, 2.807, 5.999], [4.726, 8.61, 7.063], [8.807, 0.345, 8.51], [3.287, 2.171, 5.155], [5.108, 8.543, 15.957], [3.953, 1.818, 8.21], [3.68, 0.316, 14.511], [2.821, 0.724, 5.702], [4.3, 4.942, 12.47], [9.991, 2.781, 5.542], [8.011, 1.668, 15.754], [9.069, 2.975, 8.012], [6.485, 7.233, 12.294], [6.768, 6.92, 7.263], [9.789, 1.638, 8.569], [0.836, 6.633, 6.522], [4.159, 1.192, 11.259], [7.237, 9.408, 7.017], [4.74, 10.158, 11.106], [10.068, 1.949, 10.155], [5.139, 2.365, 11.852], [3.229, 7.18, 5.449], [1.272, 0.677, 5.188], [8.185, 3.598, 10.805], [2.393, 9.229, 16.594], [5.993, 8.529, 9.316], [3.763, 7.202, 18.384], [9.608, 8.432, 17.908], [8.991, 1.879, 20.366], [10.078, 5.379, 23.851], [2.021, 5.385, 23.891], [7.589, 3.636, 22.083], [2.28, 1.835, 18.746], [0.873, 0.129, 23.471], [8.478, 3.309, 18.32], [10.115, 3.628, 21.894], [2.022, 8.878, 23.891], [8.86, 8.842, 20.181], [4.822, 5.391, 23.832], [10.088, 0.17, 19.764], [3.453, 8.883, 22.356], [10.064, 3.5, 19.721], [2.433, 5.586, 18.44], [6.247, 8.869, 19.853], [4.824, 1.89, 23.834], [0.939, 1.806, 20.19], [10.115, 7.13, 21.895], [4.864, 7.135, 21.874], [1.416, 1.876, 14.329], [0.686, 3.005, 18.026], [8.706, 5.386, 22.379], [3.587, 0.141, 18.39], [8.705, 1.886, 22.378], [0.873, 7.131, 23.473], [7.591, 7.138, 22.083], [6.114, 0.139, 23.466], [4.823, 8.888, 23.83], [2.454, 8.873, 18.716], [0.874, 3.63, 23.473], [2.335, 0.131, 22.073], [4.863, 3.634, 21.878], [1.256, 7.301, 18.013], [0.93, 8.891, 19.994], [3.765, 8.908, 20.276], [6.115, 3.637, 23.466], [6.168, 1.894, 19.625], [6.256, 5.339, 19.779], [7.263, 5.388, 23.895], [3.723, 1.911, 20.244], [2.337, 3.634, 22.076], [10.078, 8.887, 23.85], [7.665, 9.078, 18.276], [5.976, 3.737, 17.794], [2.025, 1.88, 23.89], [10.096, 0.118, 15.578], [6.115, 7.138, 23.463], [3.746, 5.389, 20.209], [0.246, 7.417, 15.088], [5.215, 7.106, 19.788], [7.667, 5.148, 18.201], [8.543, 0.44, 18.374], [3.454, 1.883, 22.359], [7.266, 1.89, 23.901], [7.587, 0.14, 22.084], [5.025, 3.667, 19.76], [7.263, 8.89, 23.896], [3.453, 5.386, 22.358], [5.116, 0.121, 19.788], [2.334, 7.133, 22.071], [8.705, 8.889, 22.377], [0.908, 0.253, 18.062], [8.903, 5.4, 20.128], [0.955, 5.338, 19.719], [4.862, 0.136, 21.877], [10.083, 1.88, 23.847], [10.113, 0.127, 21.892], [10.224, 7.135, 19.564], [7.061, 1.838, 17.726], [8.361, 0.593, 11.442], [8.337, 3.741, 14.427], [9.554, 5.894, 17.781], [0.409, 8.894, 16.455], [9.985, 3.525, 15.67], [7.876, 9.374, 16.2], [4.826, 7.444, 11.64], [7.63, 5.198, 16.034], [4.303, 10.274, 16.325], [6.725, 7.107, 17.886], [10.471, 5.52, 16.059], [8.022, 10.332, 13.829], [9.565, 5.422, 14.015], [6.071, 10.428, 17.892], [0.616, 1.934, 16.182], [2.126, 6.69, 12.714], [4.262, 3.412, 16.391], [4.675, 5.338, 15.919], [3.864, 2.932, 14.102], [7.102, 6.002, 11.456], [10.482, 6.872, 12.906], [6.014, 6.752, 15.822], [3.46, 3.671, 18.341], [9.138, 2.629, 12.917]]}, "structure_after_r2SCAN": {"cell_angstrom": [10.5, 10.5, 29.0], "elements": "Si O O O O O Si O O O O O Si Si O Si O O O Si O O O Si O Si Si Si O O Si Si O Si Si Si O O O Si Si O Si O O Si O O O O O Si O Si O O O O Si O Si O Si O O O O O O O O O O O O O O O Hf Hf O O O O O Hf Hf Hf Hf O O O O O O O Hf O Hf Hf O Hf O Hf Hf O O O O O Hf O O O O O O Hf O O O Hf O O Hf Hf O Hf O O Hf O Hf Hf O Hf O O O O O O Hf Hf O Zr O Zr O O O O Zr O Zr O O O Zr O Zr O O O Zr Zr O O", "tags": "110111110011111110000100100001110110001000001000001010101010001011100111111222121221212111212211212222212221112112122112121111122212212211122211111111111111111111111111", "positions_angstrom": [[2.946, 1.453, 13.745], [6.503, 6.86, 13.757], [5.498, 1.942, 7.668], [9.755, 5.802, 11.322], [2.732, 1.759, 16.46], [3.441, 8.286, 9.662], [2.61, 6.945, 9.232], [6.482, 3.675, 13.654], [8.62, 5.064, 6.569], [3.021, 6.167, 7.875], [5.429, 1.547, 16.228], [9.699, 8.629, 12.38], [4.823, 8.66, 10.396], [8.415, 9.658, 12.258], [2.911, 1.21, 12.133], [8.999, 2.141, 11.327], [7.177, 8.621, 11.815], [2.45, 4.68, 5.666], [6.457, 4.384, 7.898], [3.416, 8.642, 6.13], [3.221, 0.674, 7.308], [8.313, 5.727, 9.098], [1.993, 8.897, 6.926], [6.089, 3.212, 6.846], [2.027, 4.771, 16.389], [8.752, 9.887, 7.191], [2.376, 6.126, 6.36], [6.188, 8.374, 7.681], [5.011, 3.895, 5.843], [3.778, 1.556, 9.741], [3.504, 6.107, 11.884], [8.542, -0.015, 15.213], [9.232, 0.253, 5.891], [8.416, 5.182, 10.633], [5.082, 3.448, 12.94], [0.744, 7.982, 7.452], [3.233, 3.182, 7.661], [9.786, 8.64, 7.363], [1.098, 7.505, 8.989], [7.53, 5.58, 7.685], [8.826, 3.444, 6.47], [0.48, 1.343, 7.509], [0.002, 1.269, 5.949], [3.533, 9.895, 5.099], [2.984, 5.867, 10.374], [3.462, 3.5, 6.062], [7.404, 2.807, 5.999], [4.726, 8.61, 7.063], [8.807, 0.345, 8.51], [3.287, 2.171, 5.155], [5.201, 8.402, 15.82], [3.953, 1.818, 8.21], [3.71, 0.188, 14.357], [2.821, 0.724, 5.702], [4.372, 4.851, 12.396], [9.991, 2.781, 5.542], [8.155, 1.517, 15.676], [9.069, 2.975, 8.012], [6.569, 7.165, 12.218], [6.768, 6.92, 7.263], [9.789, 1.638, 8.569], [0.836, 6.633, 6.522], [4.223, 1.134, 11.219], [7.237, 9.408, 7.017], [4.801, 10.105, 11.099], [10.147, 1.934, 10.131], [5.229, 2.285, 11.786], [3.229, 7.18, 5.449], [1.272, 0.677, 5.188], [8.241, 3.546, 10.757], [2.504, 9.028, 16.432], [6.013, 8.504, 9.305], [3.906, 6.944, 18.208], [9.73, 8.206, 17.738], [9.112, 1.651, 20.189], [10.2, 5.139, 23.682], [2.143, 5.145, 23.721], [7.711, 3.397, 21.913], [2.398, 1.592, 18.589], [0.995, -0.111, 23.302], [8.586, 3.103, 18.166], [10.238, 3.388, 21.724], [2.144, 8.638, 23.721], [8.99, 8.605, 20.002], [4.945, 5.151, 23.663], [10.204, -0.055, 19.595], [3.576, 8.644, 22.186], [10.17, 3.28, 19.566], [2.576, 5.331, 18.308], [6.378, 8.652, 19.706], [4.946, 1.65, 23.664], [1.066, 1.548, 20.024], [10.237, 6.891, 21.725], [4.986, 6.896, 21.704], [1.478, 1.851, 14.205], [0.82, 2.819, 17.902], [8.828, 5.146, 22.209], [3.68, -0.105, 18.236], [8.828, 1.647, 22.208], [0.996, 6.891, 23.303], [7.713, 6.898, 21.913], [6.236, -0.101, 23.296], [4.945, 8.648, 23.66], [2.61, 8.578, 18.523], [0.997, 3.39, 23.303], [2.457, -0.109, 21.903], [4.985, 3.394, 21.708], [1.379, 7.017, 17.787], [1.078, 8.634, 19.774], [3.897, 8.657, 20.094], [6.238, 3.398, 23.296], [6.281, 1.667, 19.48], [6.384, 5.115, 19.638], [7.385, 5.148, 23.726], [3.844, 1.67, 20.075], [2.46, 3.394, 21.906], [10.2, 8.647, 23.68], [7.783, 8.866, 18.121], [6.086, 3.528, 17.65], [2.147, 1.64, 23.721], [10.219, 0.003, 15.366], [6.238, 6.898, 23.293], [3.872, 5.16, 20.04], [0.383, 7.343, 14.953], [5.354, 6.884, 19.64], [7.778, 4.934, 18.051], [8.648, 0.217, 18.232], [3.577, 1.643, 22.189], [7.388, 1.65, 23.731], [7.709, -0.1, 21.914], [5.155, 3.435, 19.612], [7.385, 8.65, 23.727], [3.576, 5.146, 22.188], [5.23, -0.112, 19.628], [2.457, 6.894, 21.901], [8.827, 8.649, 22.207], [0.965, 0.056, 17.855], [9.024, 5.178, 19.949], [1.08, 5.116, 19.56], [4.984, -0.103, 21.707], [10.205, 1.64, 23.677], [10.236, -0.113, 21.722], [10.346, 6.9, 19.381], [7.165, 1.628, 17.586], [8.435, 0.543, 11.355], [8.436, 3.72, 14.378], [9.666, 5.674, 17.602], [0.503, 8.83, 16.331], [10.089, 3.466, 15.594], [8.044, 9.215, 16.05], [4.898, 7.378, 11.598], [7.662, 5.025, 15.898], [4.371, 10.126, 16.162], [6.834, 6.905, 17.744], [10.726, 5.439, 15.942], [8.058, 10.252, 13.707], [9.708, 5.355, 13.962], [6.181, 10.215, 17.737], [0.685, 1.838, 16.044], [2.22, 6.635, 12.682], [4.355, 3.234, 16.263], [4.769, 5.157, 15.809], [3.959, 2.818, 14.019], [7.133, 5.917, 11.382], [10.58, 6.837, 12.845], [6.071, 6.597, 15.721], [3.574, 3.425, 18.213], [9.231, 2.572, 12.862]]}, "run_times": ["melt and quench of 2 cells with the learned potential PET-MAD, 64 runs (168 atoms): 2,068 to 5,684 s each on 4 vCPUs (AMD EPYC, Intel Xeon).", "r²SCAN relaxation, 127 runs (168 atoms): 86 to 1,013 s each on 16 vCPUs (AMD EPYC, Intel Xeon).", "HSE06 single point, 4 runs (168 atoms): 453 to 601 s each on 16 vCPUs (AMD EPYC)."]}